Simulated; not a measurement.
{"formula": "RbAgPuCl6", "space_group": "P-31c", "property": "refractive index and optical absorption", "method": {"name": "r²SCAN+rVV10 by independent particles, moved to HSE06's gap, without excitons, local fields, phonons or spin–orbit coupling", "program": "dft", "known_error": "We have no test on magnets, and in our tests on 54 other crystals with direct gaps over 1.2 eV, it missed the refractive index measured below the gap by 3% on average."}, "notes": ["Spin–orbit coupling, which is left out, splits a partly filled f shell, and may change the gap and this spectrum markedly.", "The onsets share the error of HSE06's gap. We have no test on such magnets, and in our tests on four magnetic dioxides of actinides HSE06 missed the measured gap by 0.3 eV on average.", "The remaining notes are on the crystal's structure and ground state.", "A partly filled 5f shell has several states in r²SCAN, and a calculation can end in one that is up to 0.1 eV per atom above the lowest, with another gap and another ranking of the magnetic orders.", "r²SCAN puts the filled 5f levels of plutonium too high and the empty ones too low, so the real gap may be much wider than r²SCAN's, as it was by 1.5 to 2 eV in our tests of three dioxides.", "r²SCAN+rVV10 can choose the wrong magnetic order, or give one to a crystal that really has none."], "caution": "Some of these results are doubtful; see the notes after them.", "values": {"refractive_index_at_long_wavelengths": 1.78, "electronic_permittivity": 3.15, "refractive_index_at_589_nm": 1.9, "refractive_index_at_589_nm_by_polarisation": {"across c": 1.96, "along c": 1.77}, "birefringence_at_long_wavelengths": 0.101, "birefringence_at_589_nm": 0.325, "abbe_number": null, "onset_of_direct_absorption_at_1_per_μm_eV": 1.85, "onset_above_band_gap_eV": 0.04, "onset_of_direct_absorption_at_10_per_μm_eV": 2.23, "direct_absorption_at_589_nm_per_μm": 0.13, "efficiency_of_an_ideal_solar_cell_0.5_μm_thick_by_direct_absorption_percent": 16.9}, "structure": {"cell": {"a": 6.816, "c": 14.508}, "sites": [["Rb", "2b", 0, 0, 0], ["Ag", "2c", "1/3", "2/3", 0.25], ["Pu", "2d", "2/3", "1/3", 0.25], ["Cl", "12i", 0.0133, 0.3655, 0.6449]], "relaxed_in": "r²SCAN+rVV10", "starting_structure": "a calculated one from the Alexandria database"}, "ground_state": {"method": "r²SCAN+rVV10", "program": "dft", "energy_above_hull_meV_per_atom": 37, "magnetic_order": "ferromagnetic", "kind_of_order_is_decided_in_this_method": false}, "notes_on_the_results": {"notes": ["Every transition is moved up by 1.22 eV, which makes the least direct gap 1.85 eV, as in HSE06. The band gap in HSE06 is 1.81 eV, and without phonons nothing is absorbed between the two.", "The transition across r²SCAN+rVV10's least direct gap, at Γ, is forbidden or nearly so: its Kane energy 2|p|²/m is under 0.01 eV. No transition at that point up to 3.0 eV higher has a mean Kane energy of 1 eV.", "The polarisations' onsets lie close together: their spread, from where one reaches 1 per μm to where all do, is 0.05 eV.", "Up to 9 eV, the mean ε₂, smoothed by 0.1 eV, has 5 peaks, of which the lowest in energy and the most prominent are 1.1 at 2.3 eV, 0.85 at 4.2 eV, 1.8 at 5.8 eV and 2.3 at 6.9 eV.", "Light of 589 nm lies above the direct gap, so the index there is the real part of a complex one, which we haven't tested and which can change fast with the wavelength. The mean index doesn't rise from 656 nm to 486, where it is 2.00 and 1.70, so it has no Abbe number.", "Sunlight (AM1.5G) offers 19.3 mA/cm² above the band gap of 1.81 eV, of which a film 500 nm thick on a mirror, with no reflection at its front, absorbs 12.2. With only the radiative loss of a perfect absorber with that gap, a film's efficiency would be 16.9%. That is as uncertain as the absorption near the edge.", "The shift exceeds the gap that it corrects, so the strength of the absorption near the edge is uncertain. Where that absorption is strong, the index is uncertain too, even at long wavelengths. In a magnet one shift for all transitions is crude, and those within an ion's own shell, which colour many such crystals, are missing. Its magnetic order, with its orbitals, has less symmetry than the given structure, and so adds to any difference between polarisations. Domains, or warmth, would average that part out. With Pu, spin–orbit coupling could lower the edge by anything from almost nothing to about 1.2 eV, and no value from this spectrum is corrected for that. If p, d or f levels of Pu form a band edge, spin–orbit coupling mixes them, which can brighten a weak or forbidden transition, though not one that parity forbids. r²SCAN+rVV10 misplaces the f levels of Pu, so the transitions from or to them are unreliable.", "The order of its spins splits polarisations that the given structure makes alike, so the spread of the onsets is unsure, and the birefringence may owe something to that order.", "The remaining notes are on the crystal's structure and ground state.", "The ground state's moments on plutonium are the spins alone, without the orbital moments that spin–orbit coupling brings. The real moments on plutonium, and their order, may be quite different, or they may vanish.", "The magnetic order is undecided, since the lowest states are too close to rank with confidence.", "A distortion to a lower symmetry strains the crystal by up to 1.6% and shifts atoms by up to 0.05 Å, which is averaged out in the structure that is given."]}, "run_times": {"this_property": ["HSE06 single point with band energies, 2 runs (18 atoms, 12 k-points, bands at 8 k-points, spin-polarised): 21 to 29 min each on 16 vCPUs (Intel Xeon).", "PBEsol+U single point, 2 runs (18 atoms, 9 k-points, spin-polarised): 48 to 58 s each on 4 vCPUs (Intel Xeon).", "PBEsol+U search for the lowest filling of the orbitals (18 atoms, 9 k-points, spin-polarised, light settings): 9.4 min on 4 vCPUs (Intel Xeon).", "r²SCAN+rVV10 single point with independent-particle optics, 2 runs (18 atoms, 96 k-points, spin-polarised): 4.6 min (1 k-point for the optics, 54 empty bands) and 47 min (125 empty bands, k·p interpolation between the k-points) on 16 vCPUs (Intel Xeon).", "Together these used 28 vCPU-hours."]}}